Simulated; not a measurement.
{"material": "HfO2 with Gd on 6.25% of the cation sites and compensating vacancies on 1.56% of the O sites, as a (001) film at +3% biaxial strain", "wanted": "its permittivity, stiffness and piezoelectric constants", "series": ["Fluorite oxides with 2 Gd on cation sites and 1 anion vacancy, in a cell of 32 formula units, as a (001) film at +3% strain: the host changes", "HfO2 with 2 X on cation sites and 1 anion vacancy, in a cell of 32 formula units, as a (001) film at +3% strain: the element X changes", "HfO2 with 2 Gd on cation sites and 1 anion vacancy, in a cell of 32 formula units, as a (001) film: the strain changes"], "method": "Plane-wave PAW DFT in our DFT code, at 0 K, in a neutral periodic cell of 32 formula units, Hf30Gd2O63, with a smooth cutoff centred at 570 eV (510 in HSE06). Structures were searched with the learned potential PET-MAD, and relaxed on the forces of r²SCAN+rVV10. The cations are in one fixed quasi-random arrangement. Vacancies and guest anions are on the lowest sites that a search of each stress-free phase found. The search for the tetragonal phase leans against forms in which Hf and Zr lose their eighth bond, so such a form can lie lower. The film is a bulk cell with no surfaces, whose plane is held at this strain from the same composition's stress-free polar phase (positive is tensile). It can stretch and shear out of that plane. The other phases are clamped to that plane, each in the lowest of the orientations that fit it best. One that wasn't found may last in an orientation that fits less well. The 4f shell of Gd is held in the core. Values in r²SCAN, PBEsol and LDA are each relaxed again in that functional, on its own lattice. Gaps are between the last filled and the first empty level on four k-points that include Γ, after a search for lower electronic states, and HSE06's are on the r²SCAN+rVV10 structures. Optical permittivities and Born charges are by perturbation theory, on k-points that our DFT code refines. The ions' harmonic response, the stiffness and the Berry phases are by finite differences on the k-point (¼, ¼, ¼).", "definitions": "Permittivities are relative and at fixed strain, stiffnesses are at fixed field, and piezoelectric constants are the proper ones. All are those of one domain, with no part from moving walls, hopping defects or a change of phase. Axes 1, 2 and 3 are x, y and z, which lie along or near each cell's a, b and c. In the polar phase a is the long axis, and c points along the polarisation as counted from the fluorite structure. The tetragonal phase has a cell like the fluorite's, and its fourfold axis is that of its largest shift, which is usually a. d33f is along the normal of the film, with the plane across it clamped. A mean is a third of the trace. Stiffnesses are the slopes of the stress in the strained state, and C13 is that of σ3. The effective polar frequency is that at which one vibration with all the Born charges' strength would give the ions' part of the permittivity. The shifts are means along axis 3, for a field or a strain along it, and linearity is tested only there. Coordinations are Hoppe's effective ones.", "known_errors": ["Mean errors of r²SCAN+rVV10 against measurements at room temperature, with marks that were set beforehand: monoclinic and polar fluorites' static permittivity, 17% on 4 values (mark 25%); bulk yttria-stabilised zirconia's static permittivity, 21% on 4 values (mark 20%) and 44% on 1 change with doping, which misses; doped tetragonal and cubic films' static permittivity, 41% on 6 values (mark 25%), which misses; yttria-stabilised zirconia's optical permittivity, 9% on 1 value (mark 10%).", "For HfO2 and its alloys alone, the sizes were off by these amounts: static permittivity −31 to +145% (8 values).", "For ZrO2 and its alloys alone, the sizes were off by these amounts: static permittivity −11 to +27% (6 values); optical permittivity +9% (1 value).", "Laboratories differ by up to about half on these permittivities. Stiffnesses, piezoelectric constants, strained films and uncompensated vacancies weren't checked against measurements.", "Against denser k-meshes, in one or two doped cells, the semilocal permittivities, stiffnesses and e33 moved by 0.2% at most, and the shears' e by under 2%, but the one k-point splits tetragonal HfO2's two equal principal values by up to 6%.", "In 16 polar cells VASP, along our DFT code's patterns of shifts, differed on average by 2.9% in the ions' part of ε33, 3.7% in e33 and 0.6% in C33.", "In 3 doped hafnias, the standard deviation between two or three quasi-random arrangements was 0 to 2% in the monoclinic phase's mean static permittivity, 1 to 5% in the polar one's, 18 to 39% in the tetragonal one's and 7 to 43% in e33.", "In 5 doped zirconias, the standard deviation between two or three quasi-random arrangements was 0 to 1% in the monoclinic phase's mean static permittivity, 1 to 10% in the polar one's, 2 to 7% in the tetragonal one's and 3 to 32% in e33."], "doubts": ["Some of these results are doubtful; see the notes after them."], "phases": {"polar orthorhombic (Pca2₁)": {"mean_static_permittivity": {"r²SCAN+rVV10": 25.6, "PBEsol": 27.4, "LDA": 24.9}, "static_permittivity_normal_to_the_film": {"r²SCAN+rVV10": 27.0, "PBEsol": 28.5, "LDA": 25.0}, "static_permittivity_11_22_33": {"r²SCAN+rVV10": [20.4, 29.4, 27.0], "PBEsol": [21.8, 32.0, 28.5], "LDA": [21.1, 28.6, 25.0]}, "mean_optical_permittivity": {"r²SCAN+rVV10": 4.65, "PBEsol": 5.05, "LDA": 5.09}, "e33_C_per_m2": {"r²SCAN+rVV10": -2.69, "PBEsol": -2.65, "LDA": -2.34}, "e31_C_per_m2": {"r²SCAN+rVV10": -4.47, "PBEsol": -4.51, "LDA": -3.06}, "e32_C_per_m2": {"r²SCAN+rVV10": -2.44, "PBEsol": -2.47, "LDA": -1.94}, "e15_C_per_m2": {"r²SCAN+rVV10": -0.86, "PBEsol": -0.88, "LDA": -0.64}, "e24_C_per_m2": {"r²SCAN+rVV10": 0.2, "PBEsol": 0.23, "LDA": 0.38}, "d33f_pm_per_V": {"r²SCAN+rVV10": -9.15, "PBEsol": -9.86, "LDA": -7.2}, "C11_C22_C33_GPa": {"r²SCAN+rVV10": [103, 330, 321], "PBEsol": [97, 313, 306], "LDA": [224, 349, 329]}, "C23_C13_C12_GPa": {"r²SCAN+rVV10": [88, 21, 8], "PBEsol": [85, 22, 7], "LDA": [104, 70, 60]}, "C44_C55_C66_GPa": {"r²SCAN+rVV10": [81, 39, 86], "PBEsol": [75, 33, 80], "LDA": [82, 59, 95]}, "gap_eV": {"r²SCAN+rVV10": 3.85, "PBEsol": 3.46, "LDA": 3.37, "HSE06": 4.96}, "lattice_constants_A": {"r²SCAN+rVV10": [5.408, 5.187, 4.997], "PBEsol": [5.404, 5.187, 4.992], "LDA": [5.355, 5.145, 4.936]}, "no_value": {"r²SCAN": "It relaxed to a structure nearer to the monoclinic phase. It ended 0.10 Å rms from the pure monoclinic phase, with 0 atoms over 0.7 Å from its sites, and 10% of the way to the tetragonal phase."}, "what_explains_them_in_r²SCAN+rVV10": {"angles_deg": [89.7, 90.3, 90.0], "volume_per_cation_site_A3": 35.05, "density_g_per_cm3": 9.886, "by_element": {"Gd": {"coordination": 6.4, "bond_A": 2.318, "bader_charge_e": 2.21, "mean_born_charge_e": 3.98, "shift_against_O_pm_per_MV_per_cm": 1.17, "shift_against_O_pm_per_percent_of_strain": -2.64}, "Hf": {"coordination": 6.3, "bond_A": 2.138, "bader_charge_e": 2.73, "mean_born_charge_e": 5.17, "shift_against_O_pm_per_MV_per_cm": 0.99, "shift_against_O_pm_per_percent_of_strain": -1.71}, "O": {"coordination": 3.2, "bond_A": 2.145, "bader_charge_e": -1.37, "mean_born_charge_e": -2.59}}, "mean_stress_in_the_plane_GPa": 11.0, "anions'_mean_polar_shift_A": 0.231, "vacancies'_and_guest_anions'_sites": [{"what": "anion vacancy", "bonded_sites": ["Gd", "Hf", "Hf"], "nearest_dopant_A": 2.1}], "effective_polar_frequency_per_cm": 264, "ions'_part_of_the_permittivity_33": {"linear": 22.4, "between fields of ±1 MV/cm": 22.5}, "with_the_ions_clamped": {"e33_C_per_m2": 0.5, "C33_GPa": 411}, "ions'_part_of_e33_C_per_m2": {"linear": -3.18, "between strains of ±0.5%": -3.19}}}, "tetragonal (P4₂/nmc)": {"orientation": "It has its fourfold axis in the film's plane.", "mean_static_permittivity": {"r²SCAN+rVV10": 26.6, "r²SCAN": 25.9, "PBEsol": 28.3, "LDA": 25.7}, "static_permittivity_normal_to_the_film": {"r²SCAN+rVV10": 26.9, "r²SCAN": 27.7, "PBEsol": 28.3, "LDA": 26.2}, "static_permittivity's_principal_values": {"r²SCAN+rVV10": [17.4, 26.6, 35.8], "r²SCAN": [17.5, 27.2, 33.1], "PBEsol": [18.2, 28.0, 38.6], "LDA": [17.8, 26.1, 33.2]}, "mean_optical_permittivity": {"r²SCAN+rVV10": 4.52, "r²SCAN": 4.48, "PBEsol": 4.88, "LDA": 4.93}, "gap_eV": {"r²SCAN+rVV10": 4.97, "r²SCAN": 5.08, "PBEsol": 4.49, "LDA": 4.37, "HSE06": 6.13}, "lattice_constants_A": {"r²SCAN+rVV10": [5.408, 5.187, 5.055], "r²SCAN": [5.425, 5.201, 5.078], "PBEsol": [5.404, 5.187, 5.058], "LDA": [5.355, 5.145, 5.005]}, "share_of_Hf_and_Zr_with_eight_bonds_of_those_that_vacancies_allow": {"r²SCAN+rVV10": 0.08, "r²SCAN": 0.04, "PBEsol": 0.08, "LDA": 0.08}, "what_explains_them_in_r²SCAN+rVV10": {"angles_deg": [91.5, 85.9, 90.0], "volume_per_cation_site_A3": 35.35, "density_g_per_cm3": 9.801, "by_element": {"Gd": {"coordination": 7.5, "bond_A": 2.368, "bader_charge_e": 2.23, "mean_born_charge_e": 3.98, "shift_against_O_pm_per_MV_per_cm": 0.86}, "Hf": {"coordination": 6.1, "bond_A": 2.114, "bader_charge_e": 2.72, "mean_born_charge_e": 5.12, "shift_against_O_pm_per_MV_per_cm": 0.99}, "O": {"coordination": 3.1, "bond_A": 2.124, "bader_charge_e": -1.37, "mean_born_charge_e": -2.56}}, "mean_stress_in_the_plane_GPa": 5.6, "anions'_mean_tetragonal_shift_along_a_b_c_A": [0.38, 0.01, 0.01], "vacancies'_and_guest_anions'_sites": [{"what": "anion vacancy", "bonded_sites": ["Hf", "Hf", "Hf", "Hf"], "nearest_dopant_A": 4.2}], "effective_polar_frequency_per_cm": 255, "ions'_part_of_the_permittivity_33": {"linear": 22.4, "between fields of ±1 MV/cm": 22.4}}}, "monoclinic (P2₁/c)": {"orientation": "It has its long axis (when stress-free) in the film's plane and its twofold axis in the film's plane.", "mean_static_permittivity": {"r²SCAN+rVV10": 17.6, "r²SCAN": 18.1, "PBEsol": 18.5, "LDA": 17.6}, "static_permittivity_normal_to_the_film": {"r²SCAN+rVV10": 19.2, "r²SCAN": 19.6, "PBEsol": 20.3, "LDA": 19.4}, "static_permittivity's_principal_values": {"r²SCAN+rVV10": [15.2, 18.2, 19.3], "r²SCAN": [15.7, 18.8, 19.8], "PBEsol": [16.1, 19.1, 20.3], "LDA": [15.2, 18.1, 19.4]}, "mean_optical_permittivity": {"r²SCAN+rVV10": 4.5, "r²SCAN": 4.47, "PBEsol": 4.86, "LDA": 4.89}, "gap_eV": {"r²SCAN+rVV10": 4.32, "r²SCAN": 4.42, "PBEsol": 3.88, "LDA": 3.8, "HSE06": 5.45}, "lattice_constants_A": {"r²SCAN+rVV10": [5.408, 5.187, 5.111], "r²SCAN": [5.425, 5.201, 5.125], "PBEsol": [5.404, 5.187, 5.111], "LDA": [5.355, 5.145, 5.067]}, "what_explains_them_in_r²SCAN+rVV10": {"angles_deg": [90.2, 99.5, 90.0], "volume_per_cation_site_A3": 35.36, "density_g_per_cm3": 9.799, "by_element": {"Gd": {"coordination": 6.7, "bond_A": 2.3, "bader_charge_e": 2.2, "mean_born_charge_e": 3.93, "shift_against_O_pm_per_MV_per_cm": 0.56}, "Hf": {"coordination": 6.5, "bond_A": 2.128, "bader_charge_e": 2.72, "mean_born_charge_e": 5.1, "shift_against_O_pm_per_MV_per_cm": 0.59}, "O": {"coordination": 3.4, "bond_A": 2.136, "bader_charge_e": -1.36, "mean_born_charge_e": -2.55}}, "mean_stress_in_the_plane_GPa": 3.8, "vacancies'_and_guest_anions'_sites": [{"what": "anion vacancy", "bonded_sites": ["Hf", "Hf", "Hf"], "nearest_dopant_A": 3.5}], "effective_polar_frequency_per_cm": 331, "ions'_part_of_the_permittivity_33": {"linear": 14.7, "between fields of ±1 MV/cm": 14.7}}}}, "changes": {"from": "HfO2 with Gd on 6.25% of the cation sites and compensating vacancies on 1.56% of the O sites, as a (001) film at 0% biaxial strain", "the polar phase's static permittivity normal to the film": {"r²SCAN+rVV10": 4.7, "PBEsol": 5.2, "LDA": 3.0, "methods_agree_on_the_sign": "yes"}, "the polar phase's e33, in C/m²": {"r²SCAN+rVV10": -1.27, "PBEsol": -1.33, "LDA": -0.87, "methods_agree_on_the_sign": "yes"}, "the polar phase's d33 with its plane clamped, in pm/V": {"r²SCAN+rVV10": -5.45, "PBEsol": -6.28, "LDA": -3.35, "methods_agree_on_the_sign": "yes"}, "the tetragonal phase's static permittivity normal to the film, with its fourfold axis in the film's plane": {"r²SCAN+rVV10": -3.4, "r²SCAN": -2.9, "PBEsol": -4.6, "LDA": -6.1, "methods_agree_on_the_sign": "yes", "note": "In at least one method the other case's tetragonal cell is far from its pure phase."}}, "r²SCAN+rVV10_structure_of_the_polar_phase": {"cell_A": [[10.817, 0.0, 0.0], [0.0, 10.375, 0.0], [-0.05, 0.046, 9.993]], "fractional_positions": {"Gd": "0.9899 0.9954 0.9994; 0.7640 0.4899 0.7463", "Hf": "0.9863 0.9922 0.4999; 0.0207 0.7516 0.7457; 0.0205 0.7530 0.2469; 0.9867 0.4915 0.9998; 0.9825 0.4943 0.4964; 0.0152 0.2581 0.7507; 0.0162 0.2604 0.2506; 0.7706 0.9940 0.7433; 0.7675 0.9993 0.2557; 0.7395 0.7705 0.0230; 0.7344 0.7598 0.4998; 0.7643 0.4942 0.2464; 0.7330 0.2548 0.9989; 0.7327 0.2556 0.4969; 0.4837 0.9907 0.9991; 0.4805 0.9956 0.4972; 0.4984 0.7625 0.7437; 0.5137 0.7552 0.2506; 0.4855 0.4908 0.0047; 0.4871 0.4880 0.5055; 0.5147 0.2517 0.7500; 0.5155 0.2559 0.2486; 0.2600 0.9937 0.7503; 0.2652 0.9941 0.2474; 0.2366 0.7538 0.9981; 0.2344 0.7563 0.4979; 0.2673 0.4882 0.7498; 0.2682 0.4929 0.2528; 0.2332 0.2602 0.0042; 0.2319 0.2558 0.5002", "O": "0.8442 0.8527 0.8752; 0.8951 0.8610 0.6294; 0.8554 0.8670 0.3839; 0.8813 0.8507 0.1371; 0.9375 0.5967 0.8271; 0.8289 0.6023 0.5625; 0.9335 0.5920 0.3161; 0.8132 0.5914 0.0617; 0.8687 0.3459 0.8814; 0.8920 0.3581 0.6226; 0.8544 0.3636 0.3767; 0.8921 0.3674 0.1311; 0.9279 0.0932 0.8055; 0.8150 0.0896 0.5652; 0.9332 0.0962 0.3233; 0.8123 0.0996 0.0836; 0.6006 0.8533 0.8877; 0.6377 0.8843 0.6344; 0.6019 0.8837 0.3833; 0.6380 0.8989 0.1345; 0.5845 0.6414 0.6023; 0.6834 0.6588 0.3252; 0.5754 0.6520 0.0792; 0.6051 0.3830 0.8788; 0.6321 0.3755 0.6203; 0.6076 0.3914 0.3732; 0.6409 0.3866 0.1262; 0.6777 0.1463 0.8286; 0.5675 0.1491 0.5761; 0.6769 0.1560 0.3264; 0.5632 0.1560 0.0740; 0.3560 0.8598 0.8724; 0.3852 0.8613 0.6205; 0.3547 0.8609 0.3726; 0.3939 0.8584 0.1232; 0.4450 0.5946 0.8319; 0.3280 0.5987 0.5816; 0.4342 0.5963 0.3334; 0.3243 0.5945 0.0796; 0.3594 0.3606 0.8789; 0.3901 0.3588 0.6294; 0.3594 0.3617 0.3809; 0.3891 0.3591 0.1299; 0.4313 0.0870 0.8220; 0.3168 0.0950 0.5758; 0.4304 0.0940 0.3239; 0.3184 0.0909 0.0719; 0.1161 0.8779 0.8679; 0.1420 0.8905 0.6204; 0.1056 0.8875 0.3743; 0.1481 0.8818 0.1286; 0.1888 0.6494 0.8245; 0.0749 0.6533 0.5729; 0.1829 0.6534 0.3259; 0.0697 0.6569 0.0721; 0.1125 0.3893 0.8779; 0.1425 0.3894 0.6282; 0.1089 0.3890 0.3781; 0.1431 0.3996 0.1282; 0.1779 0.1522 0.8309; 0.0685 0.1568 0.5736; 0.1829 0.1555 0.3256; 0.0738 0.1734 0.0806"}}, "notes_on_the_results": {"doubts": ["The polar phase's softest strain has a modulus of 34 GPa in r²SCAN+rVV10, 27 GPa in PBEsol and 53 GPa in LDA, so the constants d that involve it are uncertain.", "In every method the tetragonal cell has distorted with the cell's own period, and only 4 to 8% of the Hf and Zr that could have eight bonds keep them. That can halve its permittivity."]}, "run_times": ["one phase's search with PET-MAD, and its r²SCAN+rVV10 relaxations in our DFT code, 3 runs (95 atoms): 1,047 to 1,539 s each on 4 vCPUs (AMD EPYC).", "one phase's search with PET-MAD, and its r²SCAN+rVV10 relaxations in our DFT code, 3 runs (95 atoms): 1,189 to 1,769 s each on 8 vCPUs (AMD EPYC).", "one phase's r²SCAN+rVV10 relaxations in our DFT code as a clamped film, with starts and steps from PET-MAD, 3 runs (95 atoms): 197 to 1,067 s each on 8 vCPUs (AMD EPYC, Intel Xeon).", "r²SCAN+rVV10 relaxations and responses to fields and strains, for 3 phases, in our DFT code (95 atoms): 8,797 s on 16 vCPUs (Intel Xeon).", "the phases relaxed again in r²SCAN, in our DFT code, with steps from PET-MAD (95 atoms): 1,166 s on 8 vCPUs (Intel Xeon).", "r²SCAN relaxations and responses to fields and strains, for 2 phases, in our DFT code (95 atoms): 2,883 s on 16 vCPUs (Intel Xeon).", "the phases relaxed again in PBEsol, in our DFT code, with steps from PET-MAD (95 atoms): 220 s on 8 vCPUs (Intel Xeon).", "PBEsol relaxations and responses to fields and strains, for 3 phases, in our DFT code (95 atoms): 4,417 s on 16 vCPUs (Intel Xeon).", "the phases relaxed again in LDA, in our DFT code, with steps from PET-MAD (95 atoms): 538 s on 8 vCPUs (Intel Xeon).", "LDA relaxations and responses to fields and strains, for 3 phases, in our DFT code (95 atoms): 1,196 s on 16 vCPUs (AMD EPYC).", "HSE06 single points in our DFT code, with a search for lower electronic states (95 atoms): 1,044 s on 16 vCPUs (AMD EPYC)."]}